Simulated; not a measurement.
{"series": "The size of Nb on a site in metals", "what_changes": "the host", "about": "These values are gathered from the members' own records, and the series may have further members that aren't given here. A pair of members is compared in the methods that have both. The methods disagree on it if two put it in opposite orders, each by more than any stated margin, and it's otherwise too close to tell if one is within that margin. Signs are counted likewise. A percentage is null where the mean size is within the margin. Agreement between methods doesn't show that they're right.", "quantities": [{"quantity": "the relaxation volume, in Å³", "methods_and_checks": ["Plane-wave PAW DFT, from supercells' stresses, with each method on its own lattice. On about 4×4×4 k-points the main method (PBEsol, or RPBE in Fe, Co and Ni) missed 63 measured volumes of solutes and vacancies in elemental metals by just over 25% of their mean size on average, with every clear sign right, which narrowly fails a mark that was set beforehand. It was worst in iron and for both vacancies that were checked, whose contractions came out about twice the measured ones. No compound was checked. The series' departures from straight lines depend on the k-mesh, and are unsure."], "members": [{"member": "bcc Fe", "RPBE": 8.2, "PBEsol": 7.3}, {"member": "bcc Mo", "PBEsol": 1.9, "r²SCAN": 2.0, "RPBE": 2.1}, {"member": "bcc Ta", "PBEsol": -0.1, "r²SCAN": 0.0, "RPBE": -0.2}, {"member": "bcc W", "PBEsol": 1.5, "r²SCAN": 1.6, "RPBE": 1.6}, {"member": "fcc Ag", "note": "In this host even 6×6×6 k-points leave a solute's relaxation volume somewhat uncertain."}, {"member": "fcc Al", "PBEsol": 0.3, "r²SCAN": 2.3}, {"member": "fcc Au", "PBEsol": 0.7, "r²SCAN": 0.6, "RPBE": -0.1}, {"member": "fcc Co", "RPBE": 6.1, "PBEsol": 5.0}, {"member": "fcc Cu", "PBEsol": 7.7, "r²SCAN": 8.2, "RPBE": 7.7}, {"member": "fcc Ir", "PBEsol": 2.6, "r²SCAN": 2.8, "RPBE": 2.8}, {"member": "fcc Ni", "RPBE": 6.3, "PBEsol": 6.2}, {"member": "fcc Pt", "PBEsol": 1.5, "RPBE": 1.3}, {"member": "fcc Rh", "PBEsol": 3.4, "r²SCAN": 3.5, "RPBE": 3.4}, {"member": "hcp Co", "RPBE": 6.0, "PBEsol": 5.4}, {"member": "hcp Ru", "PBEsol": 3.8, "r²SCAN": 4.0, "RPBE": 4.0}, {"member": "hcp Ti", "PBEsol": 1.3, "r²SCAN": 1.2, "RPBE": 1.1}]}]}